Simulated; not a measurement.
{"formula": "Pd3Se", "space_group": "Cmcm", "property": "relaxed structure and formation energy", "method": {"name": "r²SCAN", "program": "dft", "known_error": "On compounds other than oxides and halides in our tests, it missed measured formation enthalpies by 0.06 eV per atom and volumes by 1.6% on average. Its competing phases and elements may have used any of our builds. Put on one zero, their energies agreed within 0.13 meV per atom in nine of ten, but about one magnetic run in fifty ended in another state."}, "notes": ["A learned potential took the relaxation's first steps, and DFT finished it. No distortion of lower symmetry was looked for, except any that an order of spins or orbitals brings, so the crystal may be unstable against one.", "The hull is built from a list of measured and predicted phases of these elements, in the same method. Most of those were relaxed by a learned potential and then loosely by DFT, which in a few left the potential's cell as it was.", "In our tests the cohesive energies of 22 transition metals missed by 0.4 eV per atom on average, and a compound carries its elements' errors in proportion.", "The states at the Fermi level are averaged over about 0.1 eV.", "A label such as Pd1 counts that element's sites, in the structure's order.", "The formation energy is relative to fcc Pd (ferromagnetic in r²SCAN, unlike the real metal; the moments lower that metal by about 10 meV per Pd atom) and trigonal Se."], "structure": {"cell": {"a": 3.399, "b": 10.099, "c": 7.45}, "sites": [["Pd", "4c", 0, 0.0463, 0.25], ["Pd", "8f", 0, 0.3681, 0.0577], ["Se", "4c", 0, 0.7328, 0.25]], "relaxed_in": "r²SCAN", "before_relaxation": {"source": "a calculated one from the Alexandria database", "space_group": "Cmcm", "cell": {"a": 3.333, "b": 10.339, "c": 7.574}, "sites": [["Pd", "4c", 0, 0.0452, 0.25], ["Pd", "8f", 0, 0.3683, 0.0552], ["Se", "4c", 0, 0.7341, 0.25]]}}, "values": {"formation_energy_eV_per_atom": -0.142, "energy_above_hull_meV_per_atom": 71, "cohesive_energy_eV_per_atom": 3.85, "band_gap_eV": 0.0, "states_at_fermi_level_per_eV_per_atom": 0.47, "unenhanced_sommerfeld_coefficient_mJ_per_K2_per_mol_of_atoms": 1.12, "density_g_per_cm3": 10.34, "volume_Å3_per_atom": 15.98, "magnetic_order": "none", "dimensions_of_bonding": 3, "is_polar": false, "nearest_neighbours_Å": {"Pd–Se": 2.51}, "neighbours": {"Pd1": "2 Se at 2.54 Å (84° apart) and 8 Pd (4 at 2.86 and 4 at 2.98 Å) [1 more Se at 3.17 Å]", "Pd2": "3 Se (1 at 2.51 and 2 at 2.61 Å) and 8 Pd at 2.80 to 3.05 Å", "Se": "8 Pd (2 at 2.51, 2 at 2.54 and 4 at 2.61 Å)"}, "lowest_mixture_of_other_formulas": [{"formula": "Pd4Se", "space_group": "P-42_1c", "share_of_atoms": 0.694, "formation_energy_eV_per_atom": -0.174, "structure_is_from": "the Materials Project"}, {"formula": "Pd7Se4", "space_group": "P2_12_12", "share_of_atoms": 0.306, "formation_energy_eV_per_atom": -0.302, "structure_is_from": "the Materials Project"}], "energy_above_that_mixture_meV_per_atom": 71}, "notes_on_the_results": {"notes": ["Through its 2 Se, Pd1 shares edges with 2 Pd, and corners with 10 Pd (Pd–Se–Pd 72 to 146°). Through its 3 Se, Pd2 shares edges with 4 Pd, and corners with 13 Pd (Pd–Se–Pd 72 to 146°).", "Another structure of this formula, one built by analogy with a form of Pd₃S, in space group Cmcm too but with its atoms arranged differently, lies 51 meV per atom below the crystal. That structure has a formation energy of −0.193 eV per atom and 16.7 Å³ per atom, and is listed with 8 atoms in its primitive cell. On its own mesh of k-points, that structure's gap is zero in r²SCAN.", "No lower state came from starting with parallel spins."]}, "run_times": {"relaxation_and_ground_state": ["The learned potential PET-MAD, first guess at the structure, which DFT may not use (8 atoms): 15 s on 4 vCPUs (AMD EPYC).", "r²SCAN single point, 5 runs (8 atoms): from 12 s (288 k-points, light settings) to 23 s (750 k-points) on 4 vCPUs (AMD EPYC), summing to 85 s.", "r²SCAN relaxation (8 atoms, 288 k-points, 6 steps): 12 s on 16 vCPUs (AMD EPYC).", "r²SCAN single point with band energies (8 atoms, 400 k-points, bands at 301 k-points): 15 s on 16 vCPUs (AMD EPYC).", "Together these used 14 vCPU-minutes."]}}